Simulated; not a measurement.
{"formula": "Fe7C3", "space_group": "Pnma", "property": "relaxed structure and ground state", "method": {"name": "PBE0", "program": "dft", "in_general": "The crystal is relaxed with density functional theory in a plane-wave PAW code, using PBE0, a hybrid functional with a quarter of exact exchange, with spin. DFT starts from a learned potential's guess (PET-MAD or PET-OMat) where that lies near the starting structure, and from the starting structure too where the guess goes far. A few collinear magnetic orders are tried wherever a moment survives, and the relaxation keeps the starting symmetry unless such an order lowers it. All this is at 0 K, for perfectly ordered crystals, without zero-point energy, spin–orbit coupling, a Hubbard U or long-range dispersion forces. Here r²SCAN relaxes each crystal first and searches its magnetic orders. PBE0 then relaxes it again on a coarser k-mesh, and its energy is corrected to the usual mesh by the change that r²SCAN shows between the two. In HSE06, where we tested it, that leaves an error of about 2 meV per atom in an insulator, and up to 20 in a metal. Where both functionals give a crystal no moments and a gap of over 0.15 eV, and r²SCAN shows that the coarser mesh displaces its structure, that is corrected in the same way."}, "caution": "Some of these results are doubtful; see the notes after them.", "values": {"volume_Å3_per_atom": 9.94, "density_g_per_cm3": 7.13, "formation_energy_eV_per_atom": 0.336, "magnetic_order": "antiferromagnetic", "net_spin_moment_μB_per_formula_unit": 0.0, "largest_atomic_spin_moment_μB": 2.91}, "structure": {"cell": {"a": 4.753, "b": 6.669, "c": 12.544}, "sites": [["Fe", "4c", 0.087, 0.25, 0.123], ["Fe", "4c", 0.1809, 0.25, 0.9159], ["Fe", "4c", 0.1879, 0.25, 0.7056], ["Fe", "8d", 0.1172, 0.0687, 0.3146], ["Fe", "8d", 0.2754, 0.5599, 0.0345], ["C", "4c", 0.452, 0.25, 0.0518], ["C", "8d", -0.0189, 0.0327, 0.8299]], "relaxed_in": "PBE0", "starting_structure": "a calculated one from the Materials Project", "before_relaxation": {"space_group": "Pnma", "cell": {"a": 4.517, "b": 6.857, "c": 11.762}, "sites": [["Fe", "4c", 0.077, 0.25, 0.1279], ["Fe", "4c", 0.2754, 0.25, 0.9123], ["Fe", "4c", 0.3022, 0.25, 0.6994], ["Fe", "8d", 0.058, 0.0637, 0.309], ["Fe", "8d", 0.2476, 0.5663, 0.0162], ["C", "4c", 0.4674, 0.25, 0.0613], ["C", "8d", 0.0436, 0.0261, 0.8521]]}}, "notes_on_the_results": {"notes": ["Relaxed Fe₇C₃: space group Pnma, 40 atoms in the primitive cell, 9.94 Å³ per atom, 7.13 g/cm³", "Neighbours: Fe1 has 3 C (1 at 1.95 and 2 at 2.00 Å) and 11 Fe at 2.51 to 2.91 Å. Fe2 has 3 C (2 at 2.04 and 1 at 2.14 Å) and 10 Fe at 2.59 to 2.85 Å. Fe3 has 4 C (2 at 2.06 and 2 at 2.34 Å, the nearest two 89° apart) and 11 Fe at 2.50 to 2.85 Å. Fe4 has 3 C (1 at 1.99, 1 at 2.03 and 1 at 2.21 Å) and 11 Fe at 2.42 to 2.90 Å [1 more C at 2.93 Å]. Fe5 has 3 C (1 at 2.10, 1 at 2.11 and 1 at 2.24 Å) and 11 Fe at 2.44 to 2.94 Å. C1 has 8 Fe at 1.95 to 2.24 Å. C2 has 7 Fe at 1.99 to 2.34 Å.", "Formation energy: 0.336 eV per atom, from ferromagnetic bcc Fe (space group Im-3m) and graphite (space group P6_3/mmc).", "Magnetism: undecided, since PBE0 can't rank its best parallel and opposed orders. The results here are for the one that is antiferromagnetic, with no net moment. Spins are parallel out to 2.59 Å, and opposed in all of the Fe3–Fe3 pairs at 2.62 Å and in none of the Fe1–Fe2 pairs at 2.64 Å. The moments within atomic spheres, whose radii are about 0.4 of each atom's shortest bond and so grow with it, are Fe1 ±2.47, Fe2 ±2.91, Fe3 ±2.87, Fe4 ±2.91, Fe5 ±2.88, C1 ±0.11, C2 ±0.06 μB. r²SCAN searched the magnetic orders from 41 collinear starts, and its best with opposed spins was then relaxed in PBE0, as were parallel spins. In PBE0 it lies 17.4 meV per Fe below them, give or take 29 on these k-meshes, which is too little to rank them. The order that can't be ranked against this one has a net moment. So that difference isn't given as the energy between orders. In r²SCAN itself, the best order with opposed spins lies 45 meV per Fe above parallel spins.", "PBE0 began from r²SCAN's result, and ran on a coarser k-mesh. r²SCAN makes this crystal a metal, unlike PBE0, so it can't correct the energy for that mesh, which may leave it off by a few meV per atom.", "r²SCAN had relaxed the crystal to 9.12 Å³ per atom.", "The first relaxation, in r²SCAN, ended with no gap, so PBE0 was also started from the starting structure. That start ended within 20 meV per atom of the first, which is too near to rank them on these k-meshes. The first one's result is given.", "Band gap (PBE0): no result, since the search for the band edges couldn't be completed."]}, "run_times": {"this_calculation": ["The learned potential PET-OMat, first guess at the structure, which DFT may not use (40 atoms): 9 s on 4 vCPUs (AMD EPYC).", "r²SCAN single point, 93 runs: from 13 s (40 atoms, 108 k-points, light settings) to 6.6 min (40 atoms, 240 k-points, spin-polarised) on 16 vCPUs, summing to 1.8 h.", "r²SCAN relaxation, 4 runs (40 atoms, spin-polarised): from 2.0 min (126 k-points, 7 steps) to 2.8 min (96 k-points, 9 steps) on 16 vCPUs (AMD EPYC), summing to 9.7 min.", "PBE0 single point, 11 runs (40 atoms, 30 k-points, spin-polarised): 30 to 64 min each on 32 vCPUs, summing to 8.1 h.", "PBE0 single point, 2 runs (40 atoms, 30 k-points, spin-polarised): 53 to 84 min each on 16 vCPUs (AMD EPYC).", "PBE0 relaxation (40 atoms, 30 k-points, spin-polarised, 15 steps): 29 min on 32 vCPUs (AMD EPYC).", "PBE0 relaxation, 5 runs (40 atoms, spin-polarised): from 1.8 h (30 k-points, 7 steps) to 8.8 h (30 k-points, 25 steps) on 32 vCPUs, summing to 23 h.", "PBE0 single point, with its SCF unconverged, 2 runs (40 atoms, 30 k-points, spin-polarised): 10 to 15 min each on 32 vCPUs (Intel Xeon).", "r²SCAN single point, with its SCF unconverged, 2 runs (40 atoms, 108 k-points, spin-polarised, light settings): 7.1 to 12 min each on 16 vCPUs (Intel Xeon).", "r²SCAN single point, 2 runs (40 atoms, 108 k-points, spin-polarised, light settings): 5.8 to 7.6 min each on 32 vCPUs (AMD EPYC).", "r²SCAN single point with band energies (40 atoms, 240 k-points, bands at 189 k-points, spin-polarised): 3.8 min on 16 vCPUs (Intel Xeon).", "PBE0 single point with band energies (40 atoms, 30 k-points, bands at 11 k-points, spin-polarised): 36 min on 32 vCPUs (Intel Xeon).", "PBE0 single point with band energies, stopped by an error, 2 runs (40 atoms, 30 k-points, bands at 20 k-points, spin-polarised): 30 to 40 min each on 32 vCPUs (AMD EPYC).", "Together these used 1167 vCPU-hours."]}}